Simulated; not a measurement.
{"formula": "Rb8I4Br3Cl", "space_group": "R-3m", "property": "phonon spectrum", "method": {"name": "harmonic phonons by finite displacements in r²SCAN+rVV10", "program": "The DFT code for the forces and phonopy 4.13 for the interpolation, with our own scripts for the force constants and sums", "known_error": "In our tests of r²SCAN on insulators without moments, the highest optical frequency at Γ, without any longitudinal shift, was typically 1.3% from the measured one (91 crystals) and the entropy at 298 K 1.2% (62), with nine in ten within about 6 and 4%, but one soft polar mode was 30% too low."}, "notes": ["The force constants are from frozen waves at 2 distinct wavevectors, on a superlattice that is at least 14 Å across.", "The LO–TO splitting is from Born charges and ε∞ found by perturbation theory with r²SCAN.", "The optical frequencies at Γ are without the shift of the longitudinal modes.", "The sums over the modes are given whether or not the crystal survives to each temperature, and leave out anharmonicity and thermal expansion.", "An instability between the calculated wavevectors could be missed, as could a weak one to a uniform strain.", "The Debye temperature is that of a Debye spectrum with the same mean frequency, and can lie far from the usual one, which rests on the sound waves.", "The dispersion's lines are in the reciprocal axes of the conventional cell, and run from Γ up to the wave that doubles the primitive cell. A point with * is interpolated, which is least sure for the lowest branches, and can make a real mode imaginary. At ζ = 0 the longitudinal modes have their shift for that direction.", "Wavevectors q are in the reciprocal axes of the conventional cell.", "The values leave out spin–orbit coupling.", "The remaining notes are on the crystal's structure and ground state.", "The gap of a halide in r²SCAN+rVV10 is typically 25 to 35% too narrow, by our tests.", "With spin–orbit coupling a gap in r²SCAN+rVV10 is usually too narrow, so it needn't be nearer the real one than the gap without."], "structure": {"cell": {"a": 9.938, "c": 24.418}, "sites": [["Rb", "6c", 0, 0, 0.2439], ["Rb", "18h", 0.1639, 0.8361, 0.5761], ["I", "3a", 0, 0, 0], ["I", "9e", 0.5, 0, 0], ["Br", "9d", 0.5, 0, 0.5], ["Cl", "3b", 0, 0, 0.5]], "relaxed_in": "r²SCAN+rVV10", "starting_structure": "a calculated one from the Alexandria database"}, "values": {"has_imaginary_modes": false, "highest_frequency_cm-1": 128, "optical_frequencies_at_gamma_cm-1": [26, 26, 27, 27, 28, 28, 48, 48, 49, 59, 59, 65, 65, 66, 66, 66, 67, 67, 70, 70, 70, 70, 70, 70, 70, 79, 80, 80, 80, 88, 93, 93, 93, 94, 94, 95, 95, 95, 95, 96, 96, 97, 104, 107, 107], "highest_longitudinal_frequency_at_gamma_cm-1": 128, "frequencies_at_zone_boundary_cm-1": {"q = (0, 1/2, 1)": [19, 20, 20, 20, 32, 32, 32, 35, 39, 40, 41, 42, 59, 65, 65, 65, 66, 67, 69, 70, 70, 70, 71, 71, 72, 72, 74, 74, 75, 76, 85, 86, 88, 89, 89, 92, 93, 93, 93, 94, 95, 96, 97, 97, 98, 107, 109, 113]}, "dispersion_cm-1": {"(ζ, 0, 0)": {"ζ = 0": [0, 0, 0, 26, 26, 27, 27, 28, 28, 48, 48, 49, 59, 59, 65, 65, 66, 66, 66, 67, 67, 69, 69, 70, 70, 70, 70, 70, 79, 80, 80, 81, 88, 93, 93, 94, 94, 95, 95, 95, 95, 96, 96, 97, 103, 104, 107, 127], "ζ = 3/4*": [16, 30, 30, 34, 38, 40, 41, 43, 43, 44, 44, 46, 48, 49, 50, 53, 54, 55, 63, 63, 69, 70, 72, 72, 73, 75, 76, 77, 77, 83, 85, 86, 87, 90, 91, 91, 92, 92, 93, 93, 94, 95, 96, 98, 104, 107, 111, 120], "ζ = 3/2": [19, 20, 20, 20, 32, 32, 32, 35, 39, 40, 41, 42, 59, 65, 65, 65, 66, 67, 69, 70, 70, 70, 71, 71, 72, 72, 74, 74, 75, 76, 85, 86, 88, 89, 89, 92, 93, 93, 93, 94, 95, 96, 97, 97, 98, 107, 109, 113]}, "(ζ, ζ, 0)": {"ζ = 0": [0, 0, 0, 26, 26, 27, 27, 28, 28, 48, 48, 49, 59, 59, 65, 65, 66, 66, 66, 67, 67, 69, 69, 70, 70, 70, 70, 70, 79, 80, 80, 81, 88, 93, 93, 94, 94, 95, 95, 95, 95, 96, 96, 97, 103, 104, 107, 127], "ζ = 1/3*": [22, 29, 30, 31, 32, 35, 35, 41, 42, 44, 44, 45, 49, 54, 54, 56, 56, 64, 65, 67, 70, 70, 71, 72, 73, 75, 77, 79, 81, 81, 82, 83, 86, 89, 89, 91, 91, 91, 93, 95, 95, 96, 96, 97, 103, 106, 113, 116], "ζ = 1/2": [19, 20, 20, 20, 32, 32, 32, 35, 39, 40, 41, 42, 59, 65, 65, 65, 66, 67, 69, 70, 70, 70, 71, 71, 72, 72, 74, 74, 75, 76, 85, 86, 88, 89, 89, 92, 93, 93, 93, 94, 95, 96, 97, 97, 98, 107, 109, 113]}, "(0, 0, ζ)": {"ζ = 0": [0, 0, 0, 26, 26, 27, 27, 28, 28, 48, 48, 49, 59, 59, 65, 65, 66, 66, 66, 67, 67, 69, 69, 70, 70, 70, 70, 70, 80, 80, 80, 80, 88, 93, 93, 94, 94, 95, 95, 95, 95, 96, 96, 97, 99, 107, 107, 128], "ζ = 3/4*": [20, 20, 25, 31, 31, 31, 35, 35, 35, 49, 49, 50, 53, 53, 55, 55, 55, 64, 64, 65, 65, 66, 67, 71, 74, 74, 78, 78, 78, 81, 81, 82, 89, 92, 92, 93, 93, 94, 95, 95, 95, 96, 96, 96, 104, 107, 107, 126], "ζ = 3/2*": [35, 35, 39, 39, 39, 39, 40, 44, 45, 45, 45, 47, 47, 48, 52, 53, 54, 54, 55, 55, 57, 64, 64, 68, 74, 74, 83, 83, 84, 86, 86, 87, 89, 89, 89, 91, 92, 92, 92, 92, 92, 96, 96, 96, 107, 107, 110, 123]}}, "density_of_states": {"bin_width_cm-1": 10, "percent_of_modes": [0, 1, 5, 9, 11, 9, 11, 13, 12, 20, 5, 2, 1]}, "mean_frequency_cm-1": 70, "mean_frequency_by_element_cm-1": {"Rb": 71, "I": 57, "Br": 73, "Cl": 100}, "debye_temperature_of_the_mean_frequency_K": 134, "widest_gap_cm-1": 0, "zero_point_energy_meV_per_atom": 13.0, "vibrational_free_energy_meV_per_atom": {"50 K": 10, "100 K": -1, "200 K": -39, "298 K": -90, "600 K": -290, "1000 K": -616}, "vibrational_entropy_J_per_K_mol_atoms": {"50 K": 13.8, "100 K": 28.1, "200 K": 44.5, "298 K": 54.3, "600 K": 71.7, "1000 K": 84.4}, "isochoric_heat_capacity_J_per_K_mol_atoms": {"50 K": 17.8, "100 K": 22.8, "200 K": 24.4, "298 K": 24.7, "600 K": 24.9, "1000 K": 24.9}, "isochoric_specific_heat_at_298_K_J_per_g_K": 0.269, "mean_on_site_force_constant_N_per_m": {"Rb": 28, "I": 29, "Br": 28, "Cl": 22}, "rms_displacement_along_one_axis_at_298_K_Å": {"Rb": 0.181, "I": 0.182, "Br": 0.18, "Cl": 0.186}, "rms_displacement_along_one_axis_at_0_K_Å": {"Rb": 0.058, "I": 0.053, "Br": 0.059, "Cl": 0.073}, "rms_displacement_by_axis_at_298_K_Å": {"Rb": {"c": 0.182, "perpendicular to c": 0.181}, "I": {"c": 0.181, "perpendicular to c": 0.183}, "Br": {"c": 0.183, "perpendicular to c": 0.179}, "Cl": {"c": 0.186, "perpendicular to c": 0.185}}}, "ground_state": {"method": "r²SCAN+rVV10", "program": "dft", "energy_above_hull_meV_per_atom": 10, "magnetic_order": "none"}, "notes_on_the_results": {"notes": ["The zone's boundary is listed only where a wave doubles the cell. The softest mode there has 44% of its kinetic energy on Rb, 36% on I and 20% on Br.", "The spectrum has no gap wider than 6 cm⁻¹."]}, "run_times": {"this_property": ["r²SCAN+rVV10 single point, 19 runs (16 atoms, 16 k-points): 20 to 34 s each on 4 vCPUs (Intel Xeon), summing to 10 min.", "r²SCAN+rVV10 single point, 15 runs (32 atoms, 8 k-points): 20 to 47 s each on 16 vCPUs (Intel Xeon), summing to 7.0 min.", "r²SCAN DFPT permittivity and Born charges with their ground state (16 atoms, 16 k-points, further k-points of its own for the field's response): 25 s on 16 vCPUs (Intel Xeon).", "phonopy, phonon spectrum and thermal properties from given force constants (16 atoms): 2 s on 4 vCPUs (AMD EPYC).", "phonopy, phonon density of states from given force constants (16 atoms): 1 s on 4 vCPUs (AMD EPYC).", "phonopy, phonon dispersion from given force constants (16 atoms): 1 s on 4 vCPUs (AMD EPYC).", "Together these used 2.7 vCPU-hours."]}}